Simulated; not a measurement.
{"formula": "CrMn2AlC", "space_group": "P4/mmm", "property": "optical response and colour of a metal", "method": {"name": "r²SCAN", "program": "dft", "known_error": "In our tests on 21 metals, its reflectance near 633 nm missed the measured one by 4 percentage points in the median, but by 19 to 28 in copper, TiN and AuAl₂, and in an earlier test by 38 in VN."}, "notes": ["The spectrum is that of independent particles, without local fields or spin–orbit coupling. The free electrons' damping isn't calculated, but taken as 0.1 eV. The transitions between bands are smeared by 0.1 eV, and their lifetimes, which would smooth peaks and dips, are left out.", "A reflectance is a flat surface's at normal incidence, and the colour is that of its mirror reflection in daylight. They and ε are means over polarisations. The film is free-standing and has that mean ε, and the sunlight is AM1.5G. The sphere is far smaller than the wavelength, and a value for a range is a mean over photon energy.", "These are the figures of the magnetic order that is given, and can change much with that order. The plasma energy and colour can be far off if the moments are false. Its magnetic order, with its orbitals, has less symmetry than the structure, and so adds to any difference between polarisations. Domains, or warmth, would average that part out.", "The lowest plasmon is taken as the first energy at which ε₁ rises through zero with an ε₂ under 2, or under 5 if that zero is sharp. The strongest peak of energy loss can lie far higher. Over 8 eV ε₁ often grazes zero, so the plasmon can be many eV wide, and another zero could have counted. Its energy hasn't been tested against measurement.", "The remaining notes are on the crystal's structure and ground state.", "r²SCAN puts the magnetic metals Cr, Fe and Co too low in energy beside many of their compounds, so one that has been made can seem unstable, most of all where that element is among its competing phases.", "r²SCAN can give a metal moments that are too large, or that the real one lacks, and can choose the wrong order."], "caution": "The crystal's structure or ground state is in some doubt; see the notes after the results.", "structure": {"cell": {"a": 3.95, "c": 3.868}, "sites": [["Cr", "1a", 0, 0, 0], ["Mn", "2e", 0, 0.5, 0.5], ["Al", "1c", 0.5, 0.5, 0], ["C", "1b", 0, 0, 0.5]], "relaxed_in": "r²SCAN", "starting_structure": "a calculated one from the Alexandria database"}, "values": {"unscreened_plasma_energy_of_free_electrons_eV": 2.72, "polarisation_of_plasmon_and_onset": "along c", "lowest_plasmon_eV": 16.77, "interband_onset_eV": null, "reflectance_percent": {"450 nm": 41, "550 nm": 44, "633 nm": 48, "650 nm": 48}, "permittivity_at_633_nm": {"ε1": 3.3, "ε2": 17}, "interband_ε2": {"0.5 eV": 31, "0.75 eV": 22, "1 eV": 25, "1.25 eV": 24, "1.5 eV": 23, "2 eV": 16, "3 eV": 13, "5 eV": 11}, "colour_CIELAB": {"L*": 73, "a*": 2, "b*": 3, "C*": 3}, "sunlight_absorbed_by_an_opaque_piece_percent": 51, "daylight_through_a_10_nm_film_percent": 30, "width_of_hyperbolic_range_eV": null, "absorption_of_a_small_sphere_in_water_um2_per_um3": {"400 to 700 nm": 14, "700 to 1350 nm": 5.0}, "mean_interband_ε2_from_800_to_2500_nm": 24}, "ground_state": {"method": "r²SCAN", "program": "dft", "energy_above_hull_meV_per_atom": 13, "magnetic_order": "antiferromagnetic"}, "notes_on_the_results": {"notes": ["The free electrons' plasma energy is 2.72 eV (2.7 across c and 2.8 along c). The plasmon is given for light polarised along c, where the crystal conducts best. That polarisation's ε₁ first rises through zero at 0.66 eV, but with an ε₂ of 27 that is too damped to count as a plasmon. The lowest zero that is sharp, or has little loss, is the plasmon at 16.77 eV.", "For light polarised along c, the ε₂ of the transitions between bands is already over 1 at 0.3 eV, the lowest energy that is looked at, so no onset is given. A clear window, in which it stays under 1 just above the plasmon, is looked for only where the plasmon lies under 5 eV.", "The absorption of a small sphere of it in water has no strong, clear peak between 0.5 and 5 eV, but rises to 45 μm² per μm³ by 5 eV. The sphere's plasmon needs ε₁ near −3.5 and a small ε₂.", "From 0.49 eV to 0.69 eV, ε₁ is negative for one polarisation and positive for another, and that is the widest of several such stretches. But to count as hyperbolic it has to be larger in size than ε₂ in both, and no such range is 0.05 eV wide. Within that stretch it comes nearest at 0.61 eV, where ε is 0.88 + 26i across c and −4.2 + 30i along c.", "The order of its spins splits polarisations that the structure makes alike, so its contrast between polarisations and any hyperbolic range may owe something to that order, and aren't given as values.", "The remaining notes are on the crystal's structure and ground state.", "In its magnetic order, a distortion strains the crystal by up to 1.3%, which is averaged out in the structure that is given."]}, "run_times": {"this_property": ["r²SCAN single point with independent-particle optics (10 atoms, 10×10×10 k-mesh, 122 bands, k·p interpolation between the k-points, spin-polarised): 65 s on 16 vCPUs (AMD EPYC)."]}}